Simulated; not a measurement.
{"formula": "Cs2PbTa6Cl18", "space_group": "R-3", "property": "effective masses", "method": {"name": "r²SCAN without spin–orbit coupling or phonons, as the bare bands' conductivity masses, averaged over each edge's carriers at 300 K", "program": "The DFT code and BoltzTraP2 26.3.1"}, "notes": ["A carrier's mass is the harmonic mean over directions.", "The distance to the next band is the least at one k-point, among the states within 0.1 eV of the edge.", "A density-of-states mass gives the effective density of states at 300 K, and can lie under the conductivity mass where a band isn't parabolic.", "Spin–orbit coupling on its heavy atoms can change the masses markedly.", "Coordinates of k are in the reciprocal axes of the conventional cell.", "The remaining notes are on the crystal's structure and ground state.", "Without spin–orbit coupling, the gap in r²SCAN of a compound of Pb, Bi or Po can be far wider than the real one, as it is in PbTe and Bi₂Te₃.", "With spin–orbit coupling a gap in r²SCAN is usually too narrow, so it needn't be nearer the real one than the gap without."], "caution": "Some of these results are doubtful; see the notes after them.", "values": {"electron_mass_mₑ": 12, "electron_masses_by_direction_mₑ": {"in the ab plane": 10, "along c": 19}, "electron_density_of_states_mass_mₑ": 13, "effective_density_of_conduction_states_at_300_K_per_cm3": 1.2e+21, "conduction_bottom_at": "near k = (0.04, 0.21, 0.72)", "distance_to_the_next_conduction_band_eV": 0.0, "hole_mass_mₑ": 9.5, "hole_masses_by_direction_mₑ": {"in the ab plane": 16, "along c": 5.2}, "hole_density_of_states_mass_mₑ": 5.4, "effective_density_of_valence_states_at_300_K_per_cm3": 3.1e+20, "valence_top_at": "zone-boundary point k = (0, 0, 1.5)", "distance_to_the_next_valence_band_eV": 1.07}, "structure": {"cell": {"a": 9.58, "c": 26.344}, "sites": [["Cs", "6c", 0, 0, 0.276], ["Pb", "3a", 0, 0, 0], ["Ta", "18f", 0.036, 0.1891, 0.5446], ["Cl", "18f", 0.0196, 0.2578, 0.936], ["Cl", "18f", 0.0426, 0.2263, 0.3932], ["Cl", "18f", 0.0637, 0.259, 0.1661]], "relaxed_in": "r²SCAN", "starting_structure": "a measured one from the Crystallography Open Database"}, "ground_state": {"method": "r²SCAN", "program": "dft", "energy_above_hull_meV_per_atom": 0, "magnetic_order": "none"}, "notes_on_the_results": {"notes": ["With spin–orbit coupling the conduction bottom is at Γ, so the electrons' masses may differ from these."], "on_the_method": {"known_error": "We have no test on bands as narrow as its electrons' and holes', whose masses depend strongly on the functional, and whose real carriers often hop as small polarons."}}, "run_times": {"this_property": ["r²SCAN single point with band energies, 4 runs (27 atoms, 16 k-points): from 9 s (bands at 18 k-points) to 93 s (bands at 320 k-points) on 16 vCPUs (AMD EPYC), summing to 4.0 min.", "r²SCAN single point with band energies (27 atoms, 16 k-points, bands at 1 k-point): 14 s on 4 vCPUs (AMD EPYC).", "BoltzTraP2, band interpolation and Boltzmann transport (27 atoms, 9 bands, 127 irreducible k-points): 4 s on 4 vCPUs (AMD EPYC).", "Together these used 65 vCPU-minutes."]}}